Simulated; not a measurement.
{"formula": "Rb2AgVS4", "space_group": "Fddd", "property": "the gap and the moments in a hybrid functional", "method": {"name": "a hybrid functional, starting from the crystal as relaxed in r²SCAN+rVV10", "program": "dft", "settings": {"hybrid": "PBE0"}, "run_in": "PBE0", "as_run": ["The DFT code calculated the crystal as relaxed in r²SCAN+rVV10, with no atom moved, in PBE0, which has 25% exact exchange at every range, with the rest of exchange and correlation from PBE."], "in_general": "Bands and any moments are made self-consistent in the hybrid from the ground state's magnetic order, with atoms held and without spin–orbit coupling. The less a crystal screens, the more exact exchange it needs. In our tests against 125 nonmagnetic solids' measured gaps, HSE06 was mostly nearer where PBE0 gave under 5 eV, which averaged 0.5 too wide. PBE0 was nearer above. Beyond 6.5 eV both fell short. The DFT code gives the levels and the moments, and our own scripts find the band edges among them."}, "notes": ["The DFT code calculated the crystal as relaxed in r²SCAN+rVV10, with no atom moved, in PBE0, which has 25% exact exchange at every range, with the rest of exchange and correlation from PBE."], "values": {"band_gap_by_PBE0_in_eV": 3.09}, "structure": {"origin_choice": 2, "cell": {"a": 5.784, "b": 13.261, "c": 22.892}, "sites": [["Rb", "16g", 0.125, 0.125, 0.4439], ["Ag", "8a", 0.125, 0.125, 0.125], ["V", "8b", 0.125, 0.125, 0.625], ["S", "32h", 0.0796, 0.2773, 0.9309]], "relaxed_in": "r²SCAN+rVV10", "starting_structure": "a measured one from the Crystallography Open Database"}, "notes_on_the_results": {"notes": ["Band gap (PBE0): 3.09 eV, indirect, from a point near k = (0.49, 0, 0.01) to Γ. The least direct gap is 3.21 eV, at a point near k = (0.49, 0, 0.01). r²SCAN+rVV10's own gap is 1.57 eV, and its least direct gap is 1.68 eV. Here k is in the reciprocal axes of the conventional cell."]}, "run_times": {"this_calculation": ["PBE0 single point with band energies (16 atoms, 30 k-points, bands at 4 k-points): 57 s on 16 vCPUs (Intel Xeon)."]}}